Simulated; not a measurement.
{"formula": "NaEuAsS4", "space_group": "Ama2", "property": "surface energy and band edges", "of": {"face": "(0 1 1)", "terminations": ["Na, with 2 S at 1.09 Å beneath it as cut", "As, with S at 0.23 Å beneath it as cut"]}, "method": {"name": "r²SCAN on a slab, with HSE06 for the band edges that are marked so", "program": "dft", "known_error": "We haven't tested such a face's values against measurement."}, "notes": ["The slab was started in the crystal's magnetic order, and no other was tried at the face.", "The surface stress is rough: in our test on one face of a metal, it went from 0.8 to 1.9 N/m with the mesh and the thickness.", "The moments are sizes, for each element's outermost atoms, however deep those lie. Each is within a sphere whose radius is about 0.4 of its atom's shortest bond, so a change in that bond at the face changes the value by that alone.", "The cut breaks 8.3 Na–S (2.71 to 3.49 Å), 3.3 Eu–S (3.24 Å) and 1.7 As–S (2.20 Å) bonds per nm², for the two new faces together.", "The slab's two sides differ, so its energy and stress are their means, and any pair of numbers is in the order of the terminations.", "The slab's atoms weren't shaken in DFT, so any distortion that orders the orbitals at the face may have been missed. In our tests with a U on six faces whose ions have a choice of orbitals, shaking lowered two surface energies, by 12 and 23%.", "The slab is bare and stoichiometric. A learned potential (PET-OMat) chose its cut and starting positions, from which r²SCAN relaxed it, with its middle held. A reconstruction may have been missed.", "The remaining notes are on the crystal's structure and ground state.", "r²SCAN can make the volume of a compound of divalent Eu 5% too small.", "r²SCAN puts europium's filled 4f states too high, so the real gap may be much wider than r²SCAN's.", "r²SCAN can choose the wrong magnetic order, or give one to a crystal that really has none."], "caution": "Some of these results are doubtful; see the notes after them.", "values": {"mean_surface_energy_J_per_m2": 0.27, "ionisation_energy_eV": null, "electron_affinity_eV": null, "mean_tensile_surface_stress_averaged_over_directions_N_per_m": 1.3, "outer_atoms_move_out_from_slab_middle_A": [{"Na": -0.19}, {"As": 0.07}], "moment_within_spheres_of_topmost_atoms_μB": [{"Eu": 6.6}, {"Eu": 6.6}], "their_moment_within_spheres_in_the_crystal_μB": [{"Eu": 6.77}, {"Eu": 6.77}]}, "structure": {"cell": {"a": 9.979, "b": 9.964, "c": 6.784}, "sites": [["Na", "4b", 0.25, 0.1871, 0], ["Eu", "4a", 0, 0, 0.449], ["As", "4b", 0.25, 0.2836, 0.4741], ["S", "4b", 0.25, 0.0892, 0.6277], ["S", "4b", 0.25, 0.4353, 0.7102], ["S", "8c", 0.0688, 0.2847, 0.2927]], "relaxed_in": "r²SCAN", "starting_structure": "a measured one from the Crystallography Open Database", "slab": {"atoms": 84, "thickness_A": 16.8, "surface_cell": {"a": 9.98, "b": 12.05, "gamma": 90.0}}}, "ground_state": {"method": "r²SCAN", "program": "dft", "energy_above_hull_meV_per_atom": 14, "magnetic_order": "antiferromagnetic"}, "notes_on_the_results": {"notes": ["Once relaxed, the slab seems to have an electric field inside, which tilts its levels from one face to the other. So its levels are unreliable, and aren't given as values.", "The surface energy isn't converged with thickness, or else the two slabs' spins or orbitals are in different states: a thinner slab gives 0.33 J/m².", "The slab has next to no gap. That may be because its faces have states of their own or charge passes between them, but also because its d or f electrons have filled other orbitals than in the crystal, so all its values are doubtful.", "The surface stress isn't converged with thickness: a thinner slab gives 1.0 N/m.", "Another cut of this face, which the learned potential puts about as low or lower, wasn't calculated to the end or failed a check."]}, "run_times": {"this_property": ["The learned potential PET-OMat, first guess at the structure, which DFT may not use (28 atoms): 11 s on 4 vCPUs (AMD EPYC).", "The learned potential PET-OMat, screening and relaxations of candidate slabs, 5 runs: from 52 s (at most 96 atoms, 1 face) to 4.4 min (at most 200 atoms, 4 faces) on 16 vCPUs, summing to 13 min.", "r²SCAN relaxation in a fixed cell, 7 runs (spin-polarised, cell with vacuum): from 1.8 min (56 atoms, 6 k-points, 5 steps) to 11 min (84 atoms, 12 k-points, 4 steps) on 16 vCPUs (AMD EPYC), summing to 41 min.", "r²SCAN relaxation in a fixed cell (140 atoms, 12 k-points, spin-polarised, cell with vacuum, 8 steps): 22 min on 32 vCPUs (AMD EPYC).", "r²SCAN single point, 16 runs (spin-polarised): from 24 s (28 atoms, 54 k-points) to 11 min (84 atoms, 24 k-points, cell with vacuum) on 16 vCPUs (AMD EPYC), summing to 60 min.", "r²SCAN single point (140 atoms, 24 k-points, spin-polarised, cell with vacuum): 20 min on 32 vCPUs (Intel Xeon).", "r²SCAN single point with band energies, 4 runs (spin-polarised): from 20 s (28 atoms, 3×3×3 k-mesh, bands at 1 k-point) to 12 min (84 atoms, 30 k-points, bands at 12 k-points, cell with vacuum) on 16 vCPUs (AMD EPYC), summing to 19 min.", "r²SCAN single point with band energies (140 atoms, 24 k-points, bands at 11 k-points, spin-polarised, cell with vacuum): 26 min on 32 vCPUs (Intel Xeon).", "HSE06 single point with band energies (28 atoms, 3×3×3 k-mesh, bands at 1 k-point, spin-polarised): 47 s on 32 vCPUs (AMD EPYC).", "HSE06 single point, 2 runs (56 atoms, 6 k-points, spin-polarised, cell with vacuum): 15 to 16 min each on 16 vCPUs.", "HSE06 single point (84 atoms, 3 k-points, spin-polarised, cell with vacuum): 16 min on 32 vCPUs (Intel Xeon).", "Together these used 88 vCPU-hours.", "These runs were for 4 cuts of its faces together."]}}